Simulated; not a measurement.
{"formula": "MnRuIr2", "space_group": "P4/mmm", "property": "plasma frequency and Fermi velocity", "method": {"name": "r²SCAN", "program": "The DFT code and BoltzTraP2 26.3.1", "known_error": "In our tests on 28 metals, its plasma frequencies missed the measured ones by 13% in the median and were mostly too high, most of all in the magnets Fe and FeSn, at 1.7 and 2.6 times the measured."}, "notes": ["BoltzTraP2 interpolated the bands from 1539 irreducible k-points. The sums over the Fermi surface are at 300 K, without spin–orbit coupling. The plasma frequency is Drude's, unscreened. All electrons are taken to have one mean free path λ, which isn't calculated. Correlations that make electrons heavier are left out.", "These are the figures of the magnetic order that is given, and can change much with that order.", "The remaining notes are on the crystal's structure and ground state.", "r²SCAN can give a metal moments that are too large, or that the real one lacks, and can choose the wrong order."], "caution": "The crystal's structure or ground state is in some doubt; see the notes after the results.", "structure": {"cell": {"a": 3.822, "c": 3.766}, "sites": [["Mn", "1a", 0, 0, 0], ["Ru", "1c", 0.5, 0.5, 0], ["Ir", "2e", 0, 0.5, 0.5]], "relaxed_in": "r²SCAN", "starting_structure": "a calculated one from the Alexandria database"}, "values": {"plasma_frequency_eV": 4.53, "rms_fermi_velocity_1e5_m_per_s": 3.63, "resistivity_times_mean_free_path_1e-16_ohm_m2": 9.57, "lowest_plasma_frequency_eV": 3.31, "highest_plasma_frequency_eV": 5.03, "resistivity_times_mean_free_path_along_best_axis_1e-16_ohm_m2": 7.77, "resistivity_times_mean_free_path_along_worst_axis_1e-16_ohm_m2": 17.8}, "ground_state": {"method": "r²SCAN", "program": "dft", "energy_above_hull_meV_per_atom": 93, "magnetic_order": "antiferromagnetic", "kind_of_order_is_decided_in_this_method": false}, "notes_on_the_results": {"notes": ["The plasma frequency is 5.03 eV in the ab plane and 3.31 along c, with a root mean square of 4.53. On their own k-mesh, these sums have 0.82 states per eV and atom at the Fermi level.", "The resistivity times λ is 7.77 × 10⁻¹⁶ Ω m² in the ab plane and 17.8 along c, with a harmonic mean of 9.57.", "The remaining notes are on the crystal's structure and ground state.", "The magnetic order is undecided, since the lowest states are too close to rank with confidence.", "In its magnetic order, a distortion shifts atoms by up to 0.01 Å, which is averaged out in the structure that is given."]}, "run_times": {"this_property": ["r²SCAN single point with band energies, 14 runs (16 atoms, 972 k-points, spin-polarised): from 38 s (bands at 45 k-points) to 2.9 min (bands at 320 k-points) on 16 vCPUs, summing to 20 min.", "BoltzTraP2, band interpolation and Boltzmann transport, 5 runs (16 atoms, 40 bands): from 7 s (45 irreducible k-points) to 40 s (1,539 irreducible k-points) on 4 vCPUs (AMD EPYC), summing to 81 s.", "Together these used 5.3 vCPU-hours."]}}